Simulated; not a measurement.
{"material": "amorphous Zr₀.₆Ta₀.₄O₂.₂ on GaN", "family": "amorphous insulators on GaN and silicon carbide", "design": {"channel": "GaN", "host": "Zr", "guest": "Ta", "share": 0.4, "nitrogen": 0}, "what": "one cell of amorphous Zr₀.₆Ta₀.₄O₂.₂", "formula": "Ta12Zr18O66", "method": "Quenched from the melt with the learned potential PET-MAD, which also gave the vibrations, and relaxed with its cell in r²SCAN (our DFT code). The gap with vibrations is from one snapshot, so its difference from the gap at rest is noisy. A gap is at Γ. It passes over one filled level for every 20 anions, and up to as many empty ones that are spread over fewer than ten atoms. The optical permittivity is from r²SCAN in VASP.", "check_against_measurements": {"summary": "Barriers for holes were compared with 18 photoemission values from three groups, mostly of simple oxides on GaN. A change of insulator within one group's values was 0.63 eV off, against 1.03 eV for predicting no change, but among the metal oxides alone it was hardly better than predicting no change. Barriers for electrons failed the same check (1.6 eV off, no better than no change), and oxynitrides, the interface's own dipole and the other properties are unchecked.", "properties": {"barrier for holes": {"bar": "missed, with an error in a change of 0.63 eV, where 0.5 was allowed and predicting no change gives 1.03", "least_change_taken_as_resolved": "0.65 eV"}}, "failed": {"barrier for electrons": "an error in a change of 1.63 eV, against a bar of 0.50 and 1.60 for predicting no change"}}, "known_limit": "Against 12 measured cases on GaN and SiC, ten of this method's conduction edges were within about 0.8 eV, as often high as low. MgO's was about 3 eV too low, and that of an oxide of Al and Ti 1.5 eV too high. So a change in the barrier for electrons between insulators was no better than predicting none.", "caveats": ["By our own rule, a cell is partly crystallised if its cations' strongest Bragg peak is over half a perfect crystal's. Glassy ones have 0.15 to 0.4 of it, and some lie between.", "The hybrid's gaps of these glasses can miss those of real films by about 2 eV either way. Silica's is 9.9 eV against a measured 8.9 (Afanas'ev and Stesmans, 2000), and MgO's barriers on GaN are 2.3 eV for holes and 0.1 for electrons, against a measured 1.2 and 2.8 (Supardan and colleagues, 2019)."], "quench_ps": 14.1, "partly_crystallised": false, "density_g_cm3": 6.341, "optical_permittivity_zz": 4.523, "gap_ev": {"r2scan": 3.945, "hse06": 5.006, "dielectric_dependent_pbe0": 5.507, "dielectric_dependent_pbe0_with_vibrations": 4.935}, "cations": {"Ta": {"anions_around": 5.75, "median_bond_angstrom": 1.964}, "Zr": {"anions_around": 6.556, "median_bond_angstrom": 2.149}}, "largest_force_left_ev_angstrom": 0.125, "structure_from_learned_potential": {"lattice_angstrom": [[11.006, 0.0, 0.0], [0.0, 11.006, 0.0], [0.0, 0.0, 11.006]], "sites_fractional": [["O", 0.4962, 0.0565, 0.6006], ["Zr", 0.0854, 0.6199, 0.3757], ["O", 0.2588, 0.867, 0.2066], ["O", 0.0309, 0.8936, 0.6612], ["Zr", 0.0316, 0.0664, 0.0283], ["Zr", 0.0862, 0.7766, 0.1129], ["O", 0.1935, 0.0832, 0.1367], ["O", 0.576, 0.9069, 0.7932], ["O", 0.5837, 0.6475, 0.4335], ["O", 0.1039, 0.3166, 0.8138], ["Ta", 0.8463, 0.3096, 0.1751], ["O", 0.1445, 0.287, 0.4652], ["Zr", 0.3113, 0.6916, 0.8386], ["O", 0.9431, 0.5525, 0.2723], ["O", 0.6902, 0.2316, 0.5503], ["Ta", 0.1971, 0.4118, 0.9248], ["Ta", 0.7383, 0.3388, 0.6681], ["O", 0.4475, 0.6149, 0.1491], ["Zr", 0.9102, 0.9197, 0.3276], ["O", 0.7122, 0.4765, 0.538], ["O", 0.4655, 0.3864, 0.2202], ["Ta", 0.264, 0.388, 0.532], ["O", 0.16, 0.7113, 0.5227], ["O", 0.0942, 0.8916, 0.9645], ["O", 0.8084, 0.7608, 0.3883], ["O", 0.7852, 0.8339, 0.847], ["O", 0.5728, 0.4136, 0.7052], ["O", 0.0583, 0.0545, 0.3566], ["O", 0.3123, 0.5097, 0.8441], ["O", 0.46, 0.1465, 0.1399], ["Ta", 0.4336, 0.9875, 0.7334], ["O", 0.3954, 0.5234, 0.5764], ["O", 0.2966, 0.2709, 0.6651], ["O", 0.8361, 0.443, 0.7848], ["O", 0.7535, 0.0087, 0.6606], ["O", 0.2385, 0.4957, 0.3811], ["O", 0.2572, 0.0154, 0.7043], ["O", 0.2403, 0.9301, 0.4677], ["O", 0.6872, 0.6478, 0.2221], ["Zr", 0.6139, 0.5002, 0.1273], ["Ta", 0.6435, 0.7926, 0.326], ["Ta", 0.5586, 0.5571, 0.5774], ["O", 0.7361, 0.1875, 0.1549], ["O", 0.9678, 0.2328, 0.0819], ["O", 0.2488, 0.7146, 0.0061], ["Zr", 0.7958, 0.5587, 0.3667], ["O", 0.7406, 0.9292, 0.2499], ["Zr", 0.3944, 0.7986, 0.0931], ["Zr", 0.6703, 0.0517, 0.5114], ["O", 0.598, 0.8894, 0.4551], ["O", 0.9422, 0.5727, 0.5013], ["O", 0.1536, 0.7441, 0.7738], ["O", 0.1716, 0.6302, 0.2051], ["O", 0.3749, 0.9402, 0.9785], ["O", 0.4137, 0.319, 0.4505], ["Zr", 0.3273, 0.1104, 0.0106], ["Ta", 0.2148, 0.9998, 0.314], ["O", 0.71, 0.4194, 0.2668], ["O", 0.4572, 0.1199, 0.8435], ["O", 0.6947, 0.6255, 0.9577], ["Ta", 0.1716, 0.1725, 0.7361], ["O", 0.5279, 0.8668, 0.2059], ["O", 0.5893, 0.1376, 0.344], ["O", 0.324, 0.1266, 0.3347], ["O", 0.1531, 0.4801, 0.6286], ["O", 0.6027, 0.6669, 0.7011], ["Ta", 0.1878, 0.845, 0.6189], ["O", 0.9053, 0.3335, 0.5962], ["O", 0.0461, 0.138, 0.6368], ["O", 0.9303, 0.6512, 0.7713], ["O", 0.5622, 0.3951, 0.9823], ["O", 0.8475, 0.0585, 0.4379], ["O", 0.4793, 0.7324, 0.9265], ["Zr", 0.7414, 0.0357, 0.8346], ["O", 0.0571, 0.5062, 0.9409], ["Zr", 0.9804, 0.8287, 0.8323], ["O", 0.9506, 0.7135, 0.0081], ["Zr", 0.3091, 0.5074, 0.2094], ["O", 0.8051, 0.4393, 0.0616], ["O", 0.916, 0.2999, 0.3306], ["O", 0.916, 0.0272, 0.8838], ["O", 0.0467, 0.7927, 0.3118], ["Zr", 0.5049, 0.308, 0.8455], ["Zr", 0.6209, 0.0429, 0.1576], ["Zr", 0.9777, 0.5054, 0.6631], ["Ta", 0.6366, 0.7459, 0.848], ["O", 0.9732, 0.942, 0.1547], ["Ta", 0.457, 0.2349, 0.3105], ["O", 0.1669, 0.1116, 0.9027], ["O", 0.3619, 0.8155, 0.6983], ["O", 0.6542, 0.0061, 0.9937], ["O", 0.3326, 0.2836, 0.9245], ["Zr", 0.9768, 0.2011, 0.4708], ["O", 0.224, 0.4011, 0.0955], ["Zr", 0.8783, 0.5572, 0.936], ["O", 0.6858, 0.2263, 0.8012]]}, "structure_after_r2scan": {"lattice_angstrom": [[10.865, -0.119, -0.28], [-0.119, 10.985, 0.131], [-0.28, 0.131, 10.693]], "sites_fractional": [["O", 0.5376, 0.0551, 0.6537], ["Zr", 0.1016, 0.5851, 0.3898], ["O", 0.2579, 0.8887, 0.1832], ["O", 0.0158, 0.8767, 0.5506], ["Zr", 0.0209, 0.0679, 0.0177], ["Zr", 0.0845, 0.7736, 0.1214], ["O", 0.1893, 0.1158, 0.1275], ["O", 0.5776, 0.9087, 0.8282], ["O", 0.5742, 0.6391, 0.4146], ["O", 0.0939, 0.3261, 0.7937], ["Ta", 0.8627, 0.3253, 0.1843], ["O", 0.1498, 0.2426, 0.5403], ["Zr", 0.2727, 0.6974, 0.8253], ["O", 0.9535, 0.503, 0.2854], ["O", 0.7536, 0.1976, 0.5853], ["Ta", 0.2243, 0.4172, 0.8823], ["Ta", 0.7502, 0.348, 0.6724], ["O", 0.445, 0.6129, 0.1455], ["Zr", 0.9292, 0.8993, 0.3623], ["O", 0.7131, 0.4746, 0.5325], ["O", 0.4578, 0.38, 0.2265], ["Ta", 0.2753, 0.3728, 0.5329], ["O", 0.1954, 0.7046, 0.5197], ["O", 0.0223, 0.8831, 0.9587], ["O", 0.8019, 0.7544, 0.4122], ["O", 0.7812, 0.7815, 0.8863], ["O", 0.5797, 0.4189, 0.6954], ["O", 0.0556, 0.0607, 0.3842], ["O", 0.3635, 0.5148, 0.8429], ["O", 0.4644, 0.1307, 0.1547], ["Ta", 0.4213, 0.986, 0.7626], ["O", 0.3891, 0.5217, 0.5622], ["O", 0.3115, 0.3133, 0.7099], ["O", 0.842, 0.4547, 0.7901], ["O", 0.7764, 0.947, 0.6871], ["O", 0.2342, 0.4357, 0.3573], ["O", 0.2674, 0.0424, 0.6776], ["O", 0.2557, 0.9319, 0.4348], ["O", 0.7037, 0.6488, 0.217], ["Zr", 0.6126, 0.4941, 0.1303], ["Ta", 0.6482, 0.7856, 0.3168], ["Ta", 0.5549, 0.557, 0.5683], ["O", 0.7375, 0.2073, 0.1786], ["O", 0.9597, 0.2309, 0.0844], ["O", 0.2279, 0.7235, 0.9987], ["Zr", 0.8075, 0.5596, 0.3718], ["O", 0.761, 0.9175, 0.2492], ["Zr", 0.3871, 0.7934, 0.0906], ["Zr", 0.674, 0.0198, 0.5326], ["O", 0.5907, 0.8803, 0.4467], ["O", 0.9498, 0.592, 0.5094], ["O", 0.1329, 0.8159, 0.7552], ["O", 0.2052, 0.6412, 0.2334], ["O", 0.3652, 0.944, 0.9444], ["O", 0.431, 0.3054, 0.4751], ["Zr", 0.3323, 0.1133, 0.0131], ["Ta", 0.1909, 0.0213, 0.2908], ["O", 0.7146, 0.4192, 0.2775], ["O", 0.454, 0.1364, 0.8557], ["O", 0.6542, 0.605, 0.9605], ["Ta", 0.1564, 0.1742, 0.7205], ["O", 0.5371, 0.8655, 0.1867], ["O", 0.5894, 0.1276, 0.3714], ["O", 0.3043, 0.152, 0.3348], ["O", 0.1463, 0.4804, 0.5662], ["O", 0.5933, 0.6777, 0.6877], ["Ta", 0.1872, 0.8561, 0.58], ["O", 0.9172, 0.3517, 0.6032], ["O", 0.0127, 0.0989, 0.67], ["O", 0.9263, 0.6722, 0.7636], ["O", 0.5626, 0.3793, 0.9943], ["O", 0.8355, 0.0371, 0.4472], ["O", 0.4518, 0.7304, 0.9213], ["Zr", 0.7133, 0.0613, 0.8306], ["O", 0.1377, 0.5621, 0.806], ["Zr", 0.9412, 0.8564, 0.7801], ["O", 0.9719, 0.6497, 0.0491], ["Zr", 0.3022, 0.4985, 0.1902], ["O", 0.8056, 0.4508, 0.0623], ["O", 0.9326, 0.2784, 0.344], ["O", 0.8891, 0.0592, 0.8778], ["O", 0.0242, 0.7503, 0.3076], ["Zr", 0.4944, 0.3237, 0.8397], ["Zr", 0.6421, 0.0524, 0.1768], ["Zr", 0.9947, 0.5155, 0.6754], ["Ta", 0.6105, 0.7397, 0.8504], ["O", 0.0246, 0.9519, 0.1868], ["Ta", 0.4582, 0.2288, 0.3227], ["O", 0.1607, 0.1068, 0.8917], ["O", 0.3549, 0.8267, 0.6979], ["O", 0.6724, 0.0336, 0.0056], ["O", 0.332, 0.2918, 0.955], ["Zr", 0.9434, 0.1858, 0.5], ["O", 0.1886, 0.4525, 0.0465], ["Zr", 0.8444, 0.5921, 0.9334], ["O", 0.6788, 0.2456, 0.8074]]}, "run_times": ["r²SCAN and HSE06 on the channel's crystal in our DFT code (4 atoms): 11 s on 16 vCPUs (Intel Xeon).", "melt, quench and vibrations of the glass with PET-MAD, 6 runs (96 atoms): 2,016 to 2,925 s each on 4 vCPUs (AMD EPYC).", "r²SCAN relaxation of the glass in our DFT code, 6 runs (96 atoms): 234 to 653 s each on 16 vCPUs (AMD EPYC, Intel Xeon).", "levels of the glass in our DFT code, once with HSE06 and twice with dielectric-dependent PBE0, 6 runs (96 atoms): 194 to 673 s each on 16 vCPUs (AMD EPYC, Intel Xeon).", "melt and quench of the insulator on the channel with PET-MAD, 10 runs (273 atoms): 609 to 1,527 s each on 16 vCPUs (AMD EPYC, Intel Xeon).", "r²SCAN relaxation of the stack in our DFT code, 10 runs (363 atoms): 343 to 1,102 s each on 16 vCPUs (AMD EPYC, Intel Xeon)."]}